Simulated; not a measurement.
{"formula": "Tl3Bi3PaS8", "space_group": "R-3m", "property": "band gap", "method": {"name": "HSE06, without phonons or spin–orbit coupling", "program": "dft", "known_error": "We have no test on such magnets, and in our tests on four magnetic dioxides of actinides HSE06 missed the measured gap by 0.3 eV on average."}, "notes": ["Whether the gap is direct is judged in the zone of the magnetic cell, which is twice as large as the crystal's primitive cell and folds its bands.", "Spin–orbit coupling, which is left out, may narrow or close this gap.", "In our tests on 266 insulators with bismuth, it took 0.45 eV off the gap in the median, and up to 1.7.", "HSE06 with spin–orbit coupling isn't set up here for magnets.", "The remaining notes are on the crystal's structure and ground state.", "Few compounds of Pa have been made, so a missing competing phase is likelier than usual.", "A partly filled 5f shell has several states in r²SCAN, and a calculation can end in one that is up to 0.1 eV per atom above the lowest, with another gap and another ranking of the magnetic orders.", "r²SCAN puts the filled 5f levels of protactinium too high and the empty ones too low, so the real gap may be much wider than r²SCAN's.", "r²SCAN+rVV10 can choose the wrong magnetic order, or give one to a crystal that really has none."], "caution": "The crystal's structure or ground state is in some doubt; see the notes after the results.", "values": {"band_gap_eV": 0.85, "gap_type": "indirect", "least_direct_gap_eV": 0.93, "band_gap_with_spin_orbit_eV": null}, "structure": {"cell": {"a": 8.142, "c": 22.281}, "sites": [["Tl", "9d", 0.5, 0, 0.5], ["Bi", "9e", 0.5, 0, 0], ["Pa", "3a", 0, 0, 0], ["S", "6c", 0, 0, 0.2625], ["S", "18h", 0.1619, 0.8381, 0.0682]], "relaxed_in": "r²SCAN+rVV10", "starting_structure": "a calculated one from the Alexandria database"}, "ground_state": {"method": "r²SCAN+rVV10", "program": "dft", "energy_above_hull_meV_per_atom": 25, "band_gap_eV": 0.09, "band_gap_with_spin_orbit_eV": 0.0, "magnetic_order": "antiferromagnetic"}, "notes_on_the_results": {"notes": ["The remaining notes are on the crystal's structure and ground state.", "The ground state's moments on protactinium are the spins alone, without the orbital moments that spin–orbit coupling brings. The real moments on protactinium, and their order, may be quite different, or they may vanish."]}, "run_times": {"this_property": ["HSE06 single point with band energies, 3 runs (30 atoms, 8 k-points, spin-polarised): from 13 min to 21 min (both of those: bands at 7 k-points) on 32 vCPUs (Intel Xeon), summing to 47 min.", "PBEsol+U single point, 2 runs (30 atoms, 4 k-points, spin-polarised): 22 to 62 s each on 4 vCPUs (Intel Xeon).", "PBEsol+U search for the lowest filling of the orbitals (30 atoms, 4 k-points, spin-polarised, light settings): 63 s on 4 vCPUs (Intel Xeon).", "Together these used 25 vCPU-hours."]}}